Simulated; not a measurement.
{"formula": "Nb4GaSnC2", "space_group": "P-6m2", "property": "plasma frequency and Fermi velocity", "method": {"name": "r²SCAN", "program": "The DFT code and BoltzTraP2 26.3.1", "known_error": "In our tests on 28 metals, its plasma frequencies missed the measured ones by 13% in the median and were mostly too high, most of all in the magnets Fe and FeSn, at 1.7 and 2.6 times the measured."}, "notes": ["BoltzTraP2 interpolated the bands from 144 irreducible k-points. The sums over the Fermi surface are at 300 K, without spin–orbit coupling. The plasma frequency is Drude's, unscreened. All electrons are taken to have one mean free path λ, which isn't calculated. Correlations that make electrons heavier are left out."], "structure": {"cell": {"a": 3.198, "c": 13.68}, "sites": [["Nb", "2g", 0, 0, 0.3294], ["Nb", "2h", "1/3", "2/3", 0.1561], ["Ga", "1a", 0, 0, 0], ["Sn", "1d", "1/3", "2/3", 0.5], ["C", "2i", "2/3", "1/3", 0.2426]], "relaxed_in": "r²SCAN", "starting_structure": "a calculated one from the Open Quantum Materials Database"}, "values": {"plasma_frequency_eV": 4.8, "rms_fermi_velocity_1e5_m_per_s": 5.39, "resistivity_times_mean_free_path_1e-16_ohm_m2": 12.7, "lowest_plasma_frequency_eV": 2.55, "highest_plasma_frequency_eV": 5.59, "resistivity_times_mean_free_path_along_best_axis_1e-16_ohm_m2": 9.47, "resistivity_times_mean_free_path_along_worst_axis_1e-16_ohm_m2": 40.8}, "ground_state": {"method": "r²SCAN", "program": "dft", "energy_above_hull_meV_per_atom": 9, "magnetic_order": "none"}, "notes_on_the_results": {"notes": ["The plasma frequency is 5.59 eV in the ab plane and 2.55 along c, with a root mean square of 4.80. On their own k-mesh, these sums have 0.46 states per eV and atom at the Fermi level.", "The resistivity times λ is 9.47 × 10⁻¹⁶ Ω m² in the ab plane and 40.8 along c, with a harmonic mean of 12.7."]}, "run_times": {"this_property": ["r²SCAN single point with band energies, 2 runs (8 atoms, 432 k-points): 14 s (bands at 81 k-points) and 22 s (bands at 144 k-points) on 4 vCPUs (AMD EPYC).", "r²SCAN single point with band energies (8 atoms, 432 k-points, bands at 320 k-points): 14 s on 16 vCPUs (AMD EPYC).", "BoltzTraP2, band interpolation and Boltzmann transport, 2 runs (8 atoms, 5 bands): 7 s (144 irreducible k-points) and 8 s (81 irreducible k-points) on 4 vCPUs (Intel Xeon).", "Together these used 7.1 vCPU-minutes."]}}